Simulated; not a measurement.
{"formula": "Ti3Pt2Ga4", "space_group": "C2/m", "property": "magnetic ground state among collinear orders", "method": {"name": "r²SCAN", "program": "dft", "known_error": "On metals with no moment on V to Ni or in an f shell in our tests, it told rightly whether a magnet has a net moment or is an antiferromagnet in 4 of 7, gave moments to 7 of 18 that have no magnetic order, and made weak magnets' moments several times too large. Its competing phases and elements may have used any of our builds. Put on one zero, their energies agreed within 0.13 meV per atom in nine of ten, but about one magnetic run in fifty ended in another state."}, "notes": ["The moments are spins alone, and a site's is that within a sphere whose radius is about 0.4 of its atom's shortest bond.", "A label such as Ti1 counts that element's sites, in the structure's order.", "The values with spin–orbit coupling rest on a further run, with no atom moved and the spins started along c. All the others leave it out.", "The polarisation is averaged over about 0.1 eV.", "r²SCAN can give a metal moments that are too large, or that the real one lacks, and can choose the wrong order."], "caution": "Some of these results are doubtful; see the notes after them.", "values": {"magnetic_order": "ferromagnetic", "kind_of_order_is_decided_in_this_method": true, "net_moment_μB_per_formula_unit": 0.34, "magnetisation_T": 0.029, "site_moments_μB": {"Ti1": 0.61, "Ti2": -0.18}, "spin_polarisation_at_fermi_level_percent": 17, "with_spin_orbit": {"sizes_of_spin_moments_μB": {"Ti": {"from": 0.18, "to": 0.58}}, "net_spin_moment_μB_per_formula_unit": 0.3}, "without_it_on_the_same_k_points": {"sizes_of_spin_moments_μB": {"Ti": {"from": 0.18, "to": 0.6}}, "net_spin_moment_μB_per_formula_unit": 0.32}, "list_of_orders": [{"order": "parallel spins", "energy_meV_per_magnetic_atom": 0}, {"order": "spins opposed in all of the Ti2–Ti2 pairs at 2.87 Å, none of the Ti1–Ti2 pairs at 2.90 Å, half of the Ti1–Ti1 pairs at 5.15 Å and half at 7.28 Å", "energy_meV_per_magnetic_atom": 15.5}, {"order": "spins opposed in all of the Ti1–Ti1 pairs at 5.15 Å and all at 7.28 Å (0.5 μB on only 1/3 of the Ti)", "energy_meV_per_magnetic_atom": 19.5}]}, "structure": {"cell": {"a": 9.348, "b": 4.315, "c": 8.092, "beta": 120.97}, "sites": [["Ti", "2a", 0, 0, 0], ["Ti", "4i", 0.3374, 0, 0.329], ["Pt", "4i", 0.3896, 0, 0.7259], ["Ga", "4i", 0.0859, 0, 0.4195], ["Ga", "4i", 0.3059, 0, 0.9751]], "relaxed_in": "r²SCAN", "starting_structure": "a calculated one from the Alexandria database"}, "ground_state": {"method": "r²SCAN", "program": "dft", "energy_above_hull_meV_per_atom": 14}, "notes_on_the_results": {"notes": ["By their coarse meshes of k-points, the list's energies can be several meV off.", "This is the lowest state found from seven collinear starts. The list's distances and energies, per magnetic atom, are from rougher runs with fewer k-points, on the structure relaxed from parallel spins. With the two compared states relaxed and with the full k-points, the best other state lies 13.2 meV per magnetic atom higher. The list leaves out further states, from +20 up. The atoms that count as magnetic here are 1/3 of the Ti."]}}